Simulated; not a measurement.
{"formula": "CsSb2", "space_group": "C2/m", "property": "Bader charges", "method": {"name": "r²SCAN+rVV10, with Bader's analysis of the density", "program": "our DFT code", "known_error": "In our tests on over 100 crystals, our DFT code's and VASP's mean charges of an element differed by 0.01 e in the median, and by about 0.3 e at most, in perchlorates, where our DFT code's match a calculation with all the electrons."}, "notes": ["Sites are numbered by element in the order of the structure's list, and are given only where an element's atoms differ by 0.05 e or more.", "A Bader charge is not an oxidation state: in a salt it's usually smaller, and in an alloy it also counts how the atoms share the space.", "Our own script averages the atoms' charges, and gives any maximum of the density on a bond between two like atoms of a non-metal or metalloid to those atoms.", "The values leave out spin–orbit coupling.", "The remaining notes are on the crystal's structure and ground state.", "Without spin–orbit coupling, a narrow gap in r²SCAN+rVV10 of a compound of Sb, Te, Hg or Tl can be too wide as well as too narrow."], "structure": {"cell": {"a": 14.588, "b": 4.182, "c": 8.795, "beta": 105.86}, "sites": [["Cs", "4i", 0.1655, 0, 0.2022], ["Sb", "4i", 0.0924, 0, 0.61], ["Sb", "4i", 0.4352, 0, 0.1895]], "relaxed_in": "r²SCAN+rVV10", "starting_structure": "a calculated one from the Alexandria database"}, "values": {"mean_charges_e": {"Cs": 0.73, "Sb": -0.36}, "charges_of_unlike_sites_e": {"Sb1": -0.18, "Sb2": -0.55}, "mean_basin_volumes_Å3": {"Cs": 41.4, "Sb": 43.8}}, "ground_state": {"method": "r²SCAN+rVV10", "program": "our DFT code", "energy_above_hull_meV_per_atom": 0, "magnetic_order": "none"}, "run_times": {"this_property": ["Our DFT code, r²SCAN+rVV10 single point with Bader charges (6 atoms, 144 k-points): 44 s on 4 vCPUs (Intel Xeon)."]}}